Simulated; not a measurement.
{"formula": "Li3Sc3SnGe2", "space_group": "P-62m", "property": "relaxed structure and formation energy", "method": {"name": "r²SCAN", "program": "dft", "known_error": "On alloys and other crystals with few anions or none in our tests, it missed measured formation enthalpies by 0.05 eV per atom and volumes by 1.5% on average. Its competing phases and elements may have used any of our builds. Put on one zero, their energies agreed within 0.13 meV per atom in nine of ten, but about one magnetic run in fifty ended in another state."}, "notes": ["A learned potential took the relaxation's first steps, and DFT finished it. No distortion of lower symmetry was looked for, except any that an order of spins or orbitals brings, so the crystal may be unstable against one.", "The values with spin–orbit coupling rest on a further run, with no atom moved. All the others leave it out.", "The hull is built from a list of measured and predicted phases of these elements, in the same method. Most of those were relaxed by a learned potential and then loosely by DFT, which in a few left the potential's cell as it was.", "In our tests the cohesive energies of 22 transition metals missed by 0.4 eV per atom on average, and a compound carries its elements' errors in proportion.", "The states at the Fermi level are averaged over about 0.1 eV.", "Our list of phases has no other structure of this formula, so none was compared.", "r²SCAN puts grey tin, the reference for Sn, about 0.1 eV per atom too far below white tin, the metal (against the real difference in Mehl et al., arXiv:2010.07168). So a metal's formation energy can be about 0.1 eV too high for each Sn atom, as our fit to measured intermetallics also finds, with a wide scatter. That changes its energy above the hull only where elemental Sn is a competing phase."], "structure": {"cell": {"a": 6.741, "c": 4.172}, "sites": [["Li", "3f", 0.2427, 0, 0], ["Sc", "3g", 0.5476, 0, 0.5], ["Sn", "1b", 0, 0, 0.5], ["Ge", "2c", "1/3", "2/3", 0]], "relaxed_in": "r²SCAN", "before_relaxation": {"source": "a calculated one from the Open Quantum Materials Database", "space_group": "P-62m", "cell": {"a": 6.712, "c": 4.191}, "sites": [["Li", "3f", 0.2415, 0, 0], ["Sc", "3g", 0.5464, 0, 0.5], ["Sn", "1b", 0, 0, 0.5], ["Ge", "2c", "1/3", "2/3", 0]]}}, "values": {"formation_energy_eV_per_atom": -0.716, "energy_above_hull_meV_per_atom": 0, "cohesive_energy_eV_per_atom": 3.81, "band_gap_eV": 0.0, "states_at_fermi_level_per_eV_per_atom": 0.12, "unenhanced_sommerfeld_coefficient_mJ_per_K2_per_mol_of_atoms": 0.28, "density_g_per_cm3": 4.24, "volume_Å3_per_atom": 18.24, "magnetic_order": "none", "formation_energy_with_spin_orbit_eV_per_atom": -0.717, "band_gap_with_spin_orbit_eV": 0.0, "states_at_fermi_level_with_spin_orbit_per_eV_per_atom": 0.12, "dimensions_of_bonding": 3, "is_polar": false, "nearest_neighbours_Å": {"Li–Ge": 2.61, "Li–Sn": 2.65, "Sc–Ge": 2.87}, "neighbours": {"Li": "2 Ge at 2.61 Å, 2 Sn at 2.65 Å, 2 Li at 2.83 Å and 6 Sc (2 at 2.93 and 4 at 3.37 Å)", "Sc": "4 Ge at 2.87 Å, 6 Li (2 at 2.93 and 4 at 3.37 Å), 1 Sn at 3.05 Å and 4 Sc at 3.42 Å", "Sn": "6 Li at 2.65 Å and 3 Sc at 3.05 Å", "Ge": "3 Li at 2.61 Å and 6 Sc at 2.87 Å"}, "shortest_distances_of_other_pairs_Å": {"Ge–Ge": 3.89}, "lowest_mixture_of_other_formulas": [{"formula": "LiScGe", "space_group": "P-62m", "share_of_atoms": 0.667, "formation_energy_eV_per_atom": -0.742, "structure_is_by_analogy": true}, {"formula": "LiScSn", "space_group": "P6_3/mmc", "share_of_atoms": 0.333, "formation_energy_eV_per_atom": -0.644, "structure_is_by_analogy": true}], "energy_above_that_mixture_meV_per_atom": -7}, "notes_on_the_results": {"notes": ["The formation energy is relative to bcc Li, hcp Sc (ferromagnetic in r²SCAN, unlike the real metal; the moments lower that metal by about 40 meV per Sc atom), grey Sn and diamond Ge.", "The relaxed crystal is itself among the listed phases, one from OQMD.", "No lower state came from starting with parallel spins.", "It has no gap, as the valence and conduction bands overlap, by at least 0.54 eV.", "With spin–orbit coupling it has no gap, as the valence and conduction bands overlap by at least 0.53 eV. Without it there is none, as they overlap by at least 0.54 eV. The two overlaps come from different k-points, so a change in them needn't all be the coupling's."]}, "run_times": {"relaxation_and_ground_state": ["The learned potential PET-MAD, first guess at the structure, which DFT may not use (9 atoms): 13 s on 4 vCPUs (AMD EPYC).", "r²SCAN single point, 5 runs (9 atoms): from 10 s (243 k-points, light settings) to 29 s (243 k-points, spin-polarised, light settings) on 4 vCPUs (Intel Xeon), summing to 1.8 min.", "r²SCAN relaxation (9 atoms, 324 k-points, 6 steps): 35 s on 4 vCPUs (Intel Xeon).", "r²SCAN single point with band energies, 2 runs (9 atoms, 360 k-points): 7 s (bands at 134 k-points) and 24 s (bands at 364 k-points) on 16 vCPUs.", "r²SCAN single point with band energies (9 atoms, 360 k-points, bands at 17 k-points): 21 s on 4 vCPUs (Intel Xeon).", "r²SCAN single point with density of states (9 atoms, 175 k-points, 1,400-point k-mesh for the density of states): 22 s on 4 vCPUs (Intel Xeon).", "r²SCAN+SOC single point with density of states (9 atoms, 175 k-points, 1,400-point k-mesh for the density of states): 24 s on 16 vCPUs (Intel Xeon).", "r²SCAN+SOC single point with band energies (9 atoms, 175 k-points, bands at 10 k-points): 16 s on 16 vCPUs (Intel Xeon).", "Together these used 32 vCPU-minutes."]}}